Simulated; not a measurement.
{"formula": "FeH3", "space_group": "Pm-3m", "property": "orbital make-up of the electronic states", "method": {"name": "r²SCAN, with Löwdin's projections of the states", "program": "our DFT code", "known_error": "In our tests on 61 crystals, our DFT code and VASP agreed within 0.05 eV on a centre and 1 point on a share nine times in ten, but another choice of orbitals often changes a share by 10 to 60% of itself, and typically moves a centre by 0.1 eV, or by 0.3 for an early metal's d and 0.7 for a metal's p."}, "notes": ["Our DFT code projects the states on free atoms' orbitals, made orthogonal by Löwdin's method, and our own script averages over energy, so counts and shares are approximate.", "A shell's centre is the mean energy of the middle 80% of its filled states, over all its element's atoms, and its marks are the means around their 10% and 90% points. Its count includes its share of the bonds, so a formally empty shell has one too.", "Energies are from the Fermi level, and states are counted down to −12 eV. A shell may have gaps between its marks, so its centre is a mean and needn't be a level. Weight in a distant band can pull a mark far out, and the centre too.", "Densities of states are of both spins, and are converged to about 5%, except beside narrow peaks and in dips. Those at the Fermi level are averaged over about 0.1 eV, so beside a steep edge they take in its tail.", "The rest of the states lies in shells that aren't named, such as most elements' outer s, or in no orbital, as between the atoms. Most metals' empty p shells aren't projected on, so their neighbours' counts and shares take in part of that weight.", "The remaining notes are on the crystal's structure and ground state.", "r²SCAN can give a metal moments that are too large, or that the real one lacks, and can choose the wrong order."], "caution": "The crystal's structure or ground state is in some doubt; see the notes after the results.", "structure": {"cell": {"a": 2.664}, "sites": [["Fe", "1a", 0, 0, 0], ["H", "3c", 0, 0.5, 0.5]], "relaxed_in": "r²SCAN", "starting_structure": "a calculated one from the Open Quantum Materials Database"}, "values": {"filled_shells": {"Fe 3d": {"electrons_per_atom": 6.8, "centre_eV": -2.9, "lower_mark_eV": -6.2, "upper_mark_eV": -0.7}, "H 1s": {"electrons_per_atom": 1.1, "centre_eV": -6.66, "lower_mark_eV": -10.4, "upper_mark_eV": -2.6}}, "states_at_the_fermi_level_per_eV_per_atom": 0.3, "mean_states_per_eV_per_atom_in_ranges_from_the_fermi_level": {"−1.5 to 0 eV": 0.32, "−0.3 to 0 eV": 0.31, "0 to 0.3 eV": 0.29, "0 to 1.5 eV": 0.29}, "shares_at_the_fermi_level_percent": {"Fe 3d": 88, "H 1s": 8, "the rest": 5}, "states_at_the_fermi_level_per_eV_per_atom_of_its_element": {"Fe 3d": 1.06, "H 1s": 0.031}}, "ground_state": {"method": "r²SCAN", "program": "our DFT code", "energy_above_hull_meV_per_atom": 391, "magnetic_order": "antiferromagnetic"}, "notes_on_the_results": {"notes": ["Within 1.5 eV of the Fermi level the density of states, per eV and atom and averaged over about 0.1 eV, is highest (0.76) at −1.00 eV. It stays above half of that from −1.13 to −0.78 eV. Within 1.5 eV of the Fermi level it is lowest (0.17) at −0.50 eV.", "The remaining notes are on the crystal's structure and ground state.", "In its magnetic order, a distortion strains the crystal by up to 1.6%, which is averaged out in the structure that is given."]}, "run_times": {"this_property": ["Our DFT code, r²SCAN single point with density of states (8 atoms, 1,053 k-points, 7,225-point k-mesh for the density of states, spin-polarised): 8 s on 16 vCPUs (AMD EPYC)."]}}